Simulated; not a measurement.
{"formula": "Nb7Co6", "space_group": "R-3m", "property": "barrier to an atom's migration", "of": {"atom": "Co", "mechanism": "vacancy", "path": "the easiest"}, "method": {"name": "r²SCAN in a supercell, on paths from nudged elastic bands in the learned potential PET-OMat", "program": "The DFT code, with UPET 0.3.1 and ASE 3.30 for the paths", "known_error": ""}, "notes": ["The barrier is the least energy, above the lowest form of one isolated vacancy, at which the hops that were found join into an endless path. The energy to make the vacancy, its binding to other defects, and zero-point motion are left out.", "The supercell has 52 atoms and repeats every 9.9 Å, with the crystal's lattice held. The vacancy is neutral, since the crystal is a metal.", "The potential's own figures and the size corrections come from structures that the learned potential PET-OMat relaxed and DFT didn't. The potential was trained on PBE.", "Each energy has its own size correction, for the strain between the defect and its periodic copies, which the potential finds in a cell of 312 atoms.", "For such a defect a potential can be much farther from DFT than for a simple ion in a salt. PET-OMat takes no spins as input, and learned mostly from parallel ones.", "The search follows a limited number of forms and hops, and can miss a lower path.", "Fixed settings of the search for hops, unless a run says otherwise: BFGS relaxes the defect's forms to 0.015 eV/Å or for 150 steps, whichever comes first. Each hop is first relaxed halfway along, in up to 5 of the roomiest ways past the atoms in between. Only hops that may bear on a barrier, and a few more, get a band, by one of those ways. Another way gets one only if its middle lies below that band's top, so a lower way can be missed. A band starts with 5 to 9 images between its ends, and has springs of 1 eV/Å² and the improved tangent. FIRE moves it to 0.3 eV/Å or for 25 steps, and then, with its top image climbing and looser limits for the others, to 0.04 eV/Å or for 80 steps. A band that passes a resting place is split there. A top image that hasn't settled is then moved on its own, by BFGS. A hop is given up if its ends relax to other places, if over 0.12 eV/Å is left on its top image, or if an atom jumps over 2.2 Å between images. In a larger cell BFGS relaxes each form and saddle to 0.01 eV/Å or for 110 steps, with a saddle kept from moving along its unstable mode, or along its band if none is found. It counts as lost there if its fastest atom's distance to one of its 4 nearest neighbours changes by over 0.3 Å. Any band still running 120 minutes into the search is stopped, and so is any relaxation at 180 minutes.", "Fixed settings of the denser bands in PET-OMat: up to 12 hops that still have no saddle, and may decide the easiest path or the barrier that was asked for, get such bands from two starts, and keep the lower. Those have 7 to 35 images between their ends, whatever number the run has set, and springs of 5 eV/Å². FIRE moves them whole for up to 250 steps, and only then do their top images climb, by BFGS. They are given up 220 minutes into the search, and in this potential the search's other two limits on time are 180 minutes longer than usual.", "Fixed settings of DFT's correction of a hop: it takes up to 10 quasi-Newton steps, which start from the potential's force constants and move no atom over 0.2 Å. They end once the next is predicted to change the energy by under 0.02 eV, or 0.06 after the last that is allowed, and that change is added. A saddle whose first forces reach 0.15 eV/Å (rms) is also tested by a step off it, if any step is left.", "The remaining notes are on the crystal's structure and ground state.", "r²SCAN puts the magnetic metals Cr, Fe and Co too low in energy beside many of their compounds, so one that has been made can seem unstable, most of all where that element is among its competing phases.", "r²SCAN can give a metal moments that are too large, or that the real one lacks, and can choose the wrong order."], "caution": "Some of these results are doubtful; see the notes after them.", "structure": {"cell": {"a": 4.969, "c": 26.212}, "sites": [["Nb", "3a", 0, 0, 0], ["Nb", "6c", 0, 0, 0.1653], ["Nb", "6c", 0, 0, 0.3464], ["Nb", "6c", 0, 0, 0.4505], ["Co", "18h", 0.1626, 0.8374, 0.7452]], "relaxed_in": "r²SCAN", "starting_structure": "a calculated one from the Materials Project"}, "values": {"barrier_eV": 1.57, "path_crosses_the_crystal": "in the ab plane", "hops_calculated_in_DFT": [{"between": "two Co sites", "length_Å": 2.54, "direction": "along a", "saddle_above_the_lowest_form_eV": 1.57}], "neighbours_of_the_moving_atom": {"at_the_limiting_saddle": "3 Nb at 2.40 to 2.47 Å and 1 Co at 2.48 Å", "nearest_other_atom_there": "Nb at 2.83 Å", "nearest_Nb_there_had_they_not_moved": "2.13 to 2.43 Å", "nearest_Nb_when_it_is_on_its_lattice_site": "6 at 2.53 to 2.78 Å"}, "size_correction_in_the_barrier_eV": -0.01, "by_the_learned_potential_alone": {"barrier_eV": 1.67, "energies_along_the_limiting_hop_without_size_correction_eV": [0.0, 0.44, 1.3, 1.68, 1.3, 0.46, 0.0], "limiting_hop_bows_by_Å": 0.3}}, "ground_state": {"method": "r²SCAN", "program": "dft", "energy_above_hull_meV_per_atom": 41, "magnetic_order": "antiferromagnetic"}, "notes_on_the_results": {"notes": ["The path also needs 1 other kind of hop, with a lower saddle, which this calculation left to the potential. Only hops between Co's own sites were tried, though in an alloy a path through another element's may be lower.", "The supercell's net moment is 1.4 μB with the vacancy at rest, and 1.6 at the saddle, where the moving Co has 1.3. Each was started from one pattern of spins, and other states of the spins or orbitals, which weren't searched, could shift the barrier. Hops that differ only in the spins of their two sites count as one, so another of them may be lower.", "On the potential's vacancy and saddle, r²SCAN found forces of 0.16 eV/Å (rms). Relaxing them in r²SCAN moved atoms by up to 0.07 Å. That took 1 step for the vacancy and 1 step for the saddle.", "Of 10 candidate hops, the potential has a finished band for 2. The search dropped 7 of the 10 beforehand, for lying over about 5 eV halfway or for sliding to another resting place. With no correction for the cell's size, it has the limiting hop's top at 1.68 eV. The lowest hop that this calculation left to the potential is one of 2.42 Å along a, with its top at 1.03 eV. Those with no finished band include one of 5.58 Å, whose roughly relaxed middle lies at 4.97 eV.", "No barrier is given for all three directions, since the search in the learned potential found no path in all three directions among the hops of up to 6.3 Å that it screened. It dropped 7 of those, for lying over about 5 eV halfway or for sliding to another resting place. Longer hops weren't tried.", "In the supercell the potential has 1.68 eV for the saddle that limits its own easiest path, and on the same structures, with no atom moved, a second potential, MACE-MPA-0, has 1.84 eV.", "The remaining notes are on the crystal's structure and ground state.", "In its magnetic order, a distortion strains the crystal by up to 1.7% and shifts atoms by up to 0.01 Å, which is averaged out in the structure that is given."]}, "run_times": {"this_property": ["The learned potential PET-OMat, relaxations and nudged elastic bands for a vacancy's hops, then single points of the smaller cell in MACE-MPA-0 (51 atoms, at least 2 paths, minima and saddles relaxed again with 311 atoms): 8.6 min on 16 vCPUs (AMD EPYC).", "The learned potential PET-OMat, finite-difference Hessian to precondition DFT's steps, 2 runs (51 atoms): 27 to 29 s each on 4 vCPUs (Intel Xeon).", "r²SCAN single point, 5 runs (51 atoms, 108 k-points, spin-polarised): 4.2 to 18 min each on 16 vCPUs, summing to 63 min.", "Together these used 19 vCPU-hours."]}}